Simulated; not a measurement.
{"formula": "Rb2CuVI6", "space_group": "C2", "property": "magnetic ground state among collinear orders", "method": {"name": "r²SCAN+U+rVV10 (U = 1 eV on V)", "program": "dft", "known_error": "On oxides and halides with a U in our tests, it told rightly whether a magnet has a net moment or is an antiferromagnet in 158 of 184, missed measured ordered moments by 0.3 μB on average, and gave an order to 10 of 11 that really have none. Its competing phases and elements may have used any of our builds. Put on one zero, their energies agreed within 0.13 meV per atom in nine of ten, but about one magnetic run in fifty ended in another state."}, "notes": ["The moments are spins alone, and a site's is that within a sphere whose radius is about 0.4 of its atom's shortest bond.", "A label such as I1 counts that element's sites, in the structure's order.", "The values with spin–orbit coupling rest on a further run, with no atom moved and the spins started along c. All the others leave it out.", "r²SCAN binds monovalent Cu in halides too weakly against divalent Cu and the metal, by 0.3 to 0.5 eV for each Cu atom in our tests against measurement. So it makes the real CuCl, CuBr and CuI unstable, and halides with less Cu too stable.", "In our tests on five chlorides and bromides, the gap in r²SCAN with a U was up to 1.5 eV too narrow.", "With spin–orbit coupling a gap in r²SCAN+U+rVV10 is usually too narrow, so it needn't be nearer the real one than the gap without."], "caution": "Some of these results are doubtful; see the notes after them.", "structure": {"cell": {"a": 12.877, "b": 8.519, "c": 8.64, "beta": 130.08}, "sites": [["Rb", "4c", 0.2491, 0, 0.7725], ["Cu", "2a", 0, 0.1355, 0], ["V", "2b", 0, 0.509, 0.5], ["I", "4c", 0.0366, 0.726, 0.3126], ["I", "4c", 0.0377, 0.2583, 0.3077], ["I", "4c", 0.2237, 0.9725, 0.1717]], "relaxed_in": "r²SCAN+U+rVV10 (U = 1 eV on V)", "starting_structure": "a calculated one from the Alexandria database"}, "values": {"magnetic_order": "ferromagnetic", "kind_of_order_is_decided_in_this_method": false, "net_moment_μB_per_formula_unit": 2.0, "magnetisation_T": 0.064, "site_moments_μB": {"Cu": -0.06, "V": 2.07, "I1": -0.04, "I3": -0.04}, "with_spin_orbit": {"sizes_of_spin_moments_μB": {"V": 2.09}, "net_spin_moment_μB_per_formula_unit": 2.02}, "without_it_on_the_same_k_points": {"sizes_of_spin_moments_μB": {"V": 2.07}, "net_spin_moment_μB_per_formula_unit": 2.0}, "list_of_orders": [{"order": "parallel spins", "energy_meV_per_magnetic_atom": 0}, {"order": "spins opposed in half of the V–V pairs at 7.72 Å and half at 7.91 Å", "energy_meV_per_magnetic_atom": 1.0}, {"order": "spins opposed in none of the V–V pairs at 7.72 Å and all at 7.91 Å", "energy_meV_per_magnetic_atom": 1.0}, {"order": "spins opposed in all of the V–V pairs at 7.72 Å and none at 7.91 Å", "energy_meV_per_magnetic_atom": 2.0}]}, "ground_state": {"method": "r²SCAN+U+rVV10", "program": "dft", "energy_above_hull_meV_per_atom": 52}, "notes_on_the_results": {"notes": ["By their coarse meshes of k-points, the list's energies can be several meV off.", "The magnetic order is undecided, since the lowest states are too close to rank with confidence. One of them has opposed spins and no net moment, and the values are for another.", "This is the lowest state found from ten collinear starts. The list's distances and energies, per V, are from rougher runs with fewer k-points, on the structure relaxed from parallel spins. With the full k-points, and relaxed only where that promised a gain, the best other state lies 0.9 meV per V higher. The gap depends on the order: in r²SCAN+U+rVV10 and on the same k-points, another state, with opposed spins and no net moment, has a gap that is 0.08 eV wider. The list leaves out further states, from +2.6 up.", "The electrons with a U may settle in several states, and this is the lowest that a search found in this cell."]}}